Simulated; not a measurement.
{"fragment": "SiCl3N(CH3)2", "formula": "SiC2H6NCl3", "face": "HfSi(210)", "about": "Part of a network of reactions for the thermal atomic layer deposition of HfSi on itself. The slab was cut from the crystal at rev-vdW-DF2's lattice (a = 6.878, b = 3.778, c = 5.234 Å), and is 6.0 Å thick, with its lowest 42% of atoms held and Si outermost. In rev-vdW-DF2 it had the lowest surface energy of 39 endings of 9 low-index faces that aren't polar, each in its smallest cell, at chemical potentials midway between those of the film's equilibria with its two neighbouring solids. In rev-vdW-DF2's tests of this slab with Cl, CO and an adatom, a finer k-mesh than the energies' moved an energy of adsorption by up to 0.004 eV (0.2%), a wider cell (where the site was the same) by 0.009 eV (0.5%), and more held layers by 0.07 eV (4.1%), where the percentages are of those energies' mean size.", "method": "Plane-wave PAW DFT. rev-vdW-DF2 made the structures and vibrations, from starts that learned potentials proposed, and r²SCAN+rVV10, optB88-vdW and RPBE are single points on those structures. optB88-vdW is close kin to rev-vdW-DF2, so their agreement shows little, and RPBE has no dispersion, so it binds large fragments too weakly. A star marks what is adsorbed. Each fragment is alone in its cell on a clean face, where a film that grows is crowded and rough. Energies are electronic, with no zero-point energy unless they say so. The slab is Hf24Si24, with its lowest 20 atoms held, in a cell of 1.07 nm² by 25 Å, with a dipole correction. Its k-mesh is 2×2 shifted for structures and 3×3 for energies, which are extrapolated from a Gaussian smearing of 0.2 eV. Each energy had a search for lower electronic states. rev-vdW-DF2's also tested for a magnet, and the other methods have spin only where it found one. Free molecules and solids were relaxed in rev-vdW-DF2 too, in cells and meshes of their own, and each method has one cutoff for them and the slab. Atoms count as bonded within 1.22 times the sum of their covalent radii plus 0.1 Å, and hollows of different stacking aren't told apart. Wavenumbers are with the slab held still, so by the reduced mass the stretch of a bond to one of its atoms is too low, by up to about half where that atom is much the lighter.", "search": "The learned potential PET-MAD relaxed 112 starts, which were made by bringing the free molecule down onto the face, so a form that lies behind a barrier isn't among them. It then tried 96 changes to the lowest. Another learned potential relaxed 144 more starts. DFT relaxed 5 of the proposed structures.", "known_errors": ["Against 9 binding energies of H, O and small molecules on Ru, Rh and Ir, derived from measurements, the mean absolute error was 0.33 eV (29% of the mean size) in rev-vdW-DF2, 0.49 (43%) in r²SCAN+rVV10, 0.33 (29%) in optB88-vdW and 0.29 (25%) in RPBE. In rev-vdW-DF2, all of them were too strong. RPBE's error is mostly that of NH₃ and two alkanes, which it binds too weakly or not at all. In rev-vdW-DF2, 7 differences between them of over 0.2 eV (0.61 on average) were 25% off, and 100% had the right sign. So rev-vdW-DF2 missed our pass mark (0.2 eV and 25%, with differences under 50% off and 85% right in sign). Trends between faces are barely tested. No measured case had a halogen, a precursor or a large ligand, or was on Mo or a compound.", "A random 75 early fragments were searched again, about three times as hard and from another seed. In rev-vdW-DF2 that found a state over 0.1 eV lower (3% of a mean formation energy) in 6 of them, by at most 0.8 eV. The larger ones among them had had about 50 to 65 starts on PET-MAD, where later ones have 112."], "adsorption_energy_eV": {"reaction": "SiCl3N(CH3)2(g) → SiCl3N(CH3)2*", "rev-vdW-DF2": -0.93, "r²SCAN+rVV10": -0.99, "optB88-vdW": -1.03, "RPBE": 0.42, "range": "1.45 eV, 172% of their mean size (0.10 eV without RPBE)", "signs": "differ, but only by RPBE's"}, "formation_energy_eV": {"reaction": "2 CH4(g) + NH3(g) + SiH4(g) + 3 HCl(g) → SiCl3N(CH3)2* + 6 H2(g)", "rev-vdW-DF2": -2.01, "r²SCAN+rVV10": -2.0, "optB88-vdW": -2.25, "RPBE": 0.24, "range": "2.49 eV, 153% of their mean size (0.25 eV without RPBE)", "signs": "differ, but only by RPBE's"}, "desorption": {"about": "Whole, by detailed balance with an ideal gas, assuming that every collision sticks with no barrier, on 15 sites a nm². It may react sooner. The adsorbate's atoms vibrate harmonically on a rigid slab, with imaginary modes and those under 50 cm⁻¹ raised to that, which understates the entropy of what is loosely bound.", "°C": [200, 300, 400], "rev-vdW-DF2_zero_point_change_on_adsorbing_eV": 0.03, "free_energy_of_adsorption_at_10_Pa_eV": {"rev-vdW-DF2": [0.53, 0.82, 1.1], "r²SCAN+rVV10": [0.46, 0.75, 1.04], "optB88-vdW": [0.42, 0.71, 1.0]}, "log10_rate_constant_per_s": {"rev-vdW-DF2": [9.4, 10.9, 12.0], "r²SCAN+rVV10": [8.7, 10.3, 11.5], "optB88-vdW": [8.3, 10.0, 11.2], "range": [1.1, 0.9, 0.8]}, "unbound_at_this_structure_or_too_weakly_bound_for_a_rate_in": ["RPBE"]}, "in_rev-vdW-DF2": {"bonded": "N to 1 Hf; Cl to 1 Hf", "bonds_to_the_slab_Å": {"N5–Hf(s)": [2.6], "Cl11–Hf(s)": [3.14]}, "own_bonds_Å": {"C1–N5": 1.5, "N5–C6": 1.5, "N5–Si10": 1.78, "Si10–Cl11": 2.06, "Si10–Cl12": 2.04, "Si10–Cl13": 2.06}, "bader_charge_e": -0.14, "bader_charges_e": {"C1": 0.24, "N5": -1.43, "C6": 0.25, "Si10": 2.87, "Cl11": -0.78, "Cl12": -0.74, "Cl13": -0.73}, "work_function_eV": {"clean": 4.4, "with_it": 3.83}, "d_band_centre_of_the_bonded_atoms_when_clean_eV": 1.42, "largest_move_of_a_slab_atom_Å": 0.18, "wavenumbers_cm-1": "30 37 40 65 73 94 130 156 180 204 209 222 264 286 321 332 411 437 550 587 665 857 979 1075 1079 1137 1200 1382 1407 1420 1433 1438 1448 2913 2926 2992 2993 3025 3033", "poses_and_their_eV_above_it_on_the_structures_mesh": [["N to 1 Hf; Cl to 1 Hf", 0.0], ["N to 1 Hf", 0.01], ["N to 1 Hf", 0.02], ["Cl to 1 Hf", 0.06], ["N to 1 Hf", 0.12]], "structure_Å": "C1 0.00 0.00 2.66; H2 -0.95 -0.04 2.11; H3 -0.20 -0.07 3.74; H4 0.62 -0.85 2.33; N5 0.68 1.30 2.32; C6 -0.17 2.42 2.85; H7 -0.23 2.40 3.95; H8 -1.18 2.31 2.43; H9 0.24 3.39 2.52; Si10 2.26 1.33 3.14; Cl11 3.57 -0.01 2.30; Cl12 3.03 3.21 3.31; Cl13 2.02 0.70 5.09; Hf(s) 0.70 1.52 -0.26; Hf(s) 3.70 0.14 -0.84"}, "run_times": ["a search for a fragment's poses with the learned potential PET-MAD (61 atoms): 546 s on 16 vCPUs (AMD EPYC).", "relaxations with a learned potential, and not DFT (61 atoms): 27 s on one shared H100.", "rev-vdW-DF2 relaxation of a slab, 6 runs (48 to 61 atoms): 69 to 305 s each on 16 vCPUs (AMD EPYC, Intel Xeon).", "rev-vdW-DF2 single point on a slab, with a search for lower electronic states, 4 runs (48 to 61 atoms): 46 to 248 s each on 16 vCPUs (AMD EPYC).", "r²SCAN+rVV10 single point on a slab, with a search for lower electronic states, 2 runs (48 to 61 atoms): 94 to 147 s each on 16 vCPUs (AMD EPYC).", "optB88-vdW single point on a slab, with a search for lower electronic states, 2 runs (48 to 61 atoms): 55 to 56 s each on 16 vCPUs (AMD EPYC, Intel Xeon).", "RPBE single point on a slab, with a search for lower electronic states, 2 runs (48 to 61 atoms): 31 to 33 s each on 16 vCPUs (AMD EPYC).", "rev-vdW-DF2 force constants of an adsorbate by finite differences in the DFT code, 3 runs (61 atoms): 445 to 1,032 s each on 16 vCPUs (Intel Xeon)."]}